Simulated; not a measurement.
{"formula": "MgAgGa4", "space_group": "F-43m", "property": "plasma frequency and Fermi velocity", "method": {"name": "r²SCAN", "program": "The DFT code and BoltzTraP2 26.3.1", "known_error": "In our tests on 28 metals, its plasma frequencies missed the measured ones by 13% in the median and were mostly too high, most of all in the magnets Fe and FeSn, at 1.7 and 2.6 times the measured."}, "notes": ["BoltzTraP2 interpolated the bands from 165 irreducible k-points. The sums over the Fermi surface are at 300 K, without spin–orbit coupling. The plasma frequency is Drude's, unscreened. All electrons are taken to have one mean free path λ, which isn't calculated. Correlations that make electrons heavier are left out."], "structure": {"cell": {"a": 7.62}, "sites": [["Mg", "4a", 0, 0, 0], ["Ag", "4c", 0.25, 0.25, 0.25], ["Ga", "16e", 0.625, 0.625, 0.625]], "relaxed_in": "r²SCAN", "starting_structure": "a calculated one from the Alexandria database"}, "values": {"plasma_frequency_eV": 9.42, "rms_fermi_velocity_1e5_m_per_s": 13.4, "resistivity_times_mean_free_path_1e-16_ohm_m2": 8.03}, "ground_state": {"method": "r²SCAN", "program": "dft", "energy_above_hull_meV_per_atom": 186, "magnetic_order": "none"}, "notes_on_the_results": {"notes": ["On their own k-mesh, these sums have 0.35 states per eV and atom at the Fermi level."]}, "run_times": {"this_property": ["r²SCAN single point with band energies, 5 runs (6 atoms, 432 k-points): from 10 s (bands at 35 k-points) to 44 s (bands at 320 k-points) on 4 vCPUs (Intel Xeon), summing to 2.1 min.", "BoltzTraP2, band interpolation and Boltzmann transport, 3 runs (6 atoms, 5 bands): from 8 s (165 irreducible k-points) to 10 s (72 irreducible k-points) on 4 vCPUs (AMD EPYC), summing to 28 s.", "Together these used 10 vCPU-minutes."]}}